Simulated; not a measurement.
{"material": "amorphous SiO₂/largely crystalline HfO₂ with an oxide layer of 75% Sn and 25% Ge", "family": "dipole layers between amorphous silica and largely crystalline hafnia", "design": {"dopant": "Sn", "codopant": "Ge", "share": 25}, "added_cations_1e14_per_cm2": {"Ge": 1.81, "Sn": 5.44}, "method": "Learned potentials made this structure. NEP89 quenched the two films, and PET-MAD relaxed them, and then, with every mass set to 25 u, melted the middle of the stack at 5000 K, held it at 3200 K for 4.5 ps, cooled it to 1400 K in 9 ps and then to 100 K, and relaxed it. r²SCAN at 500 eV (PAW, Γ point, dipole correction) then relaxed it for up to 12 steps, towards 0.12 eV/Å. Atoms tagged 0 stayed where the potentials put them, and those tagged 2 moved as one body. The undoped stacks' and crystalline oxides' values were calculated beforehand in the DFT code, with the same PAW files. A threshold shift is the vacuum step of a blank, which is the same stack with a layer of HfO₂, less this stack's.", "check_against_measurements": "This method missed its check: for six elements, differences between mean shifts were 0.32 V off, where 0.25 was allowed and predicting no change gives 0.44. That supports a large change's direction, and not its size. The other quantities are unchecked. No measured shift was compared for Ge. No measured shift was compared for Sn.", "limits": "There is no silicon channel, gate metal or fixed charge, and the layer was put at the interface by hand. The potentials have no explicit long-range electrostatics. PET-MAD's energies favour large dipoles more than r²SCAN's do, so it probably exaggerates differences between layers. The slab's free faces can set its gap. The melt's height is fixed by an assumed volume for each oxide, which the added thickness mostly repeats.", "note": "This is one small glass. Its step scatters from glass to glass by 0.6 to 1.2 V, depending on the layer, so only the mean of many is a prediction. A state's shares are as the DFT code divides it among the atoms, and another division would give other shares.", "zero_of_the_shifts": "The blank only adds HfO₂ to HfO₂, which should shift nothing, yet its vacuum step lies 0.26 ± 0.05 V from that of the stack with no layer, for an unknown cause. So the zero of these shifts is unsure by about that much, and those from the blank were mostly more negative than the measured ones.", "threshold_shift_of_all_cells_V": {"mean": 0.03, "standard_error": 0.074, "cells": 123, "mean_from_the_stack_with_no_layer": 0.295}, "r2SCAN": {"vacuum_step_hafnia_less_silica_eV": -2.061, "slab_gap_eV": 3.434, "highest_filled_state_shares": {"O": 0.96, "Si": 0.01, "Hf": 0.01, "Sn": 0.02, "Ge": 0.0}, "lowest_empty_state_shares": {"O": 0.58, "Si": 0.02, "Hf": 0.06, "Sn": 0.3, "Ge": 0.03}, "threshold_shift_V": 0.691, "largest_force_left_eV_per_angstrom": 0.096, "dopants": {"Ge": {"effective_coordination_number": 4.9, "oxygen_bond_angstrom": 1.833, "share_of_its_oxygens_on_Si": 0.0, "share_of_its_oxygens_on_Hf": 0.8}, "Sn": {"effective_coordination_number": 5.16, "oxygen_bond_angstrom": 2.038, "share_of_its_oxygens_on_Si": 0.27, "share_of_its_oxygens_on_Hf": 0.69}}, "Si_O_Si_bridges": 44, "oxygens_on_one_Si": 8, "O_O_bonds": 0}, "structure_from_the_learned_potentials": {"cell_angstrom": [10.5, 10.5, 29.0], "elements": "O O Si O O O O Si Si O O Si O O O Si O O Si Si Si O O Si O O O Si O O Si Si O O O O O Si Si O O O Si Si O O Si O O Si O O O O O O O O O Si O Si Si O O O O Si Si O O Si Hf O O O Hf Hf O O O Hf O Hf O Hf Hf O O Hf Hf O O O O Hf O O O O Hf Hf O Hf Hf O O O O O O O O O Hf Hf Hf Hf O O O O O Hf O O Hf O O O O Hf O O O Hf Hf O O O Hf O O O Sn O O O Sn O Ge O Sn Sn Sn O O Ge O O O O O Sn O O O O", "tags": "100010111010110001101101111100110011101101010001000101011110010100001000112212121111212222222122211212122112112211121222122111111112122211221221111111111111111111111111", "positions_angstrom": [[9.698, 2.845, 10.15], [0.514, 7.755, 7.927], [7.578, 5.099, 5.966], [5.448, 2.96, 7.32], [10.313, 0.528, 11.236], [6.96, 9.418, 5.748], [8.766, 6.598, 12.111], [8.707, 3.308, 11.333], [2.634, 0.563, 9.357], [1.35, 4.02, 5.381], [5.547, 6.31, 19.64], [0.034, 3.964, 6.366], [1.328, 1.491, 9.42], [4.827, 8.188, 11.563], [3.249, 5.728, 5.612], [6.077, 6.374, 8.219], [7.47, 6.648, 5.392], [9.928, 6.454, 9.749], [10.282, 1.368, 9.868], [3.808, 7.034, 6.376], [5.783, 3.095, 10.728], [7.284, 3.799, 10.682], [5.039, 7.69, 5.547], [7.011, 9.831, 12.571], [1.094, 6.379, 11.725], [6.962, 9.862, 10.928], [5.917, 1.537, 10.304], [5.204, 6.607, 11.276], [6.71, 7.757, 7.652], [0.316, 5.029, 7.557], [6.152, 0.082, 9.646], [10.072, 9.938, 12.408], [4.504, 6.445, 7.75], [2.979, 3.756, 7.452], [8.332, 2.074, 12.29], [3.095, 10.468, 10.829], [9.568, 4.334, 12.294], [4.164, 3.02, 8.277], [10.115, 6.977, 11.286], [3.012, 1.832, 14.366], [4.05, 3.232, 5.129], [1.937, 5.809, 9.297], [5.555, 2.891, 5.713], [8.694, 5.388, 13.222], [9.461, 0.794, 8.56], [3.743, 1.508, 8.685], [9.966, 0.881, 7.03], [4.922, 9.535, 9.414], [0.534, 10.145, 6.718], [2.902, 4.169, 5.861], [2.411, 9.718, 8.457], [6.002, 6.414, 9.852], [6.595, 4.036, 5.201], [5.19, 3.239, 12.219], [0.008, 2.388, 6.753], [6.03, 5.999, 12.505], [2.666, 7.997, 10.31], [3.745, 5.838, 11.284], [10.248, 8.564, 11.571], [0.559, 6.25, 8.568], [9.084, 4.483, 5.8], [3.866, 9.039, 10.56], [1.488, 8.949, 7.371], [4.74, 3.738, 9.627], [8.576, 0.774, 6.22], [6.12, 1.372, 5.538], [6.996, 5.216, 7.501], [7.029, 0.372, 6.474], [2.371, 6.455, 10.716], [2.605, 8.134, 6.485], [6.599, 0.377, 8.099], [6.583, 7.89, 6.028], [6.112, 2.285, 17.561], [1.553, 7.181, 18.853], [6.472, 5.486, 23.863], [1.553, 0.238, 22.057], [4.186, 6.057, 16.263], [2.664, 8.985, 22.339], [0.39, 3.768, 18.209], [9.33, 3.736, 21.859], [9.085, 10.449, 17.607], [5.801, 4.301, 19.934], [6.014, 4.214, 17.992], [10.198, 7.487, 19.825], [4.03, 1.988, 23.828], [3.697, 7.464, 19.715], [0.077, 0.234, 23.444], [4.083, 0.238, 21.863], [9.278, 1.987, 23.819], [2.667, 1.987, 22.348], [7.914, 5.485, 22.335], [9.277, 5.49, 23.815], [6.473, 8.981, 23.864], [2.786, 9.158, 20.294], [1.221, 1.986, 23.871], [5.328, 0.232, 23.448], [4.08, 3.735, 21.864], [0.432, 10.066, 13.78], [0.764, 3.603, 15.61], [6.799, 3.733, 22.056], [6.868, 7.739, 19.061], [5.327, 7.232, 23.442], [7.628, 4.214, 13.772], [5.328, 3.734, 23.449], [7.916, 1.984, 22.341], [0.098, 9.518, 19.637], [5.301, 8.914, 19.752], [1.55, 3.736, 22.058], [7.73, 4.91, 20.147], [0.825, 1.321, 17.075], [9.327, 7.234, 21.852], [6.8, 0.234, 22.054], [9.369, 1.674, 15.329], [8.838, 6.289, 14.586], [7.74, 1.994, 14.118], [0.075, 3.735, 23.447], [9.361, 3.612, 19.657], [2.664, 5.487, 22.342], [1.22, 5.488, 23.865], [9.332, 0.239, 21.856], [8.749, 7.114, 18.632], [4.078, 7.233, 21.858], [6.472, 1.982, 23.868], [8.829, 0.333, 19.638], [8.642, 2.954, 17.657], [5.308, 2.239, 19.476], [4.439, 0.316, 19.742], [7.991, 2.096, 20.266], [8.556, 10.142, 12.984], [6.618, 8.52, 13.426], [0.032, 5.387, 20.056], [0.075, 7.235, 23.439], [8.028, 8.98, 20.236], [1.547, 7.236, 22.047], [4.03, 8.983, 23.814], [7.914, 8.984, 22.334], [3.066, 8.934, 16.532], [8.501, 9.249, 15.528], [6.798, 7.235, 22.046], [1.222, 8.982, 23.864], [1.42, 0.419, 18.96], [9.279, 8.986, 23.809], [4.028, 5.488, 23.819], [3.077, 5.457, 20.173], [1.65, 5.167, 18.789], [4.313, 9.784, 15.333], [6.739, 0.371, 18.449], [6.755, 0.855, 15.957], [4.78, 1.08, 14.798], [6.244, 0.624, 13.325], [7.486, 10.038, 16.924], [3.319, 10.357, 18.115], [5.57, 4.5, 13.718], [10.313, 10.342, 15.683], [2.706, 3.184, 15.775], [3.867, 4.593, 14.813], [5.983, 6.18, 15.306], [10.223, 2.74, 16.768], [2.937, 4.691, 17.275], [3.027, 7.267, 15.418], [4.072, 7.507, 17.73], [6.745, 8.382, 17.081], [5.984, 2.807, 14.851], [7.386, 7.598, 14.987], [2.701, 1.483, 20.101], [1.145, 9.3, 16.661], [4.317, 2.121, 16.712], [10.401, 1.666, 19.639]]}, "structure_after_r2SCAN": {"cell_angstrom": [10.5, 10.5, 29.0], "elements": "O O Si O O O O Si Si O O Si O O O Si O O Si Si Si O O Si O O O Si O O Si Si O O O O O Si Si O O O Si Si O O Si O O Si O O O O O O O O O Si O Si Si O O O O Si Si O O Si Hf O O O Hf Hf O O O Hf O Hf O Hf Hf O O Hf Hf O O O O Hf O O O O Hf Hf O Hf Hf O O O O O O O O O Hf Hf Hf Hf O O O O O Hf O O Hf O O O O Hf O O O Hf Hf O O O Hf O O O Sn O O O Sn O Ge O Sn Sn Sn O O Ge O O O O O Sn O O O O", "tags": "100010111010110001101101111100110011101101010001000101011110010100001000112212121111212222222122211212122112112211121222122111111112122211221221111111111111111111111111", "positions_angstrom": [[9.756, 2.887, 10.012], [0.514, 7.755, 7.927], [7.578, 5.099, 5.966], [5.448, 2.96, 7.32], [10.325, 0.536, 11.176], [6.96, 9.418, 5.748], [8.744, 6.471, 12.104], [8.714, 3.3, 11.159], [2.644, 0.563, 9.35], [1.35, 4.02, 5.381], [5.318, 6.046, 19.208], [0.034, 3.964, 6.366], [1.351, 1.5, 9.386], [4.812, 8.183, 11.553], [3.249, 5.728, 5.612], [6.077, 6.374, 8.219], [7.47, 6.648, 5.392], [9.883, 6.391, 9.71], [10.311, 1.389, 9.817], [3.808, 7.034, 6.376], [5.84, 3.043, 10.631], [7.3, 3.824, 10.518], [5.039, 7.69, 5.547], [6.984, 9.687, 12.402], [1.024, 6.45, 11.73], [7.03, 9.724, 10.771], [5.961, 1.477, 10.262], [5.169, 6.591, 11.255], [6.71, 7.757, 7.652], [0.316, 5.029, 7.557], [6.157, 0.022, 9.601], [9.99, 9.907, 12.265], [4.504, 6.445, 7.75], [2.979, 3.756, 7.452], [8.267, 2.012, 11.996], [3.104, 10.481, 10.826], [9.618, 4.217, 12.194], [4.164, 3.02, 8.277], [10.03, 6.942, 11.232], [2.91, 1.706, 13.908], [4.05, 3.232, 5.129], [1.92, 5.83, 9.326], [5.555, 2.891, 5.713], [8.737, 5.209, 13.156], [9.461, 0.794, 8.56], [3.743, 1.508, 8.685], [9.966, 0.881, 7.03], [4.892, 9.514, 9.394], [0.534, 10.145, 6.718], [2.902, 4.169, 5.861], [2.411, 9.718, 8.457], [5.977, 6.416, 9.844], [6.595, 4.036, 5.201], [5.289, 3.105, 12.14], [0.008, 2.388, 6.753], [6.007, 5.915, 12.436], [2.617, 8.026, 10.349], [3.697, 5.853, 11.295], [9.999, 8.55, 11.399], [0.559, 6.25, 8.568], [9.084, 4.483, 5.8], [3.846, 9.04, 10.554], [1.488, 8.949, 7.371], [4.744, 3.724, 9.622], [8.576, 0.774, 6.22], [6.12, 1.372, 5.538], [6.996, 5.216, 7.501], [7.029, 0.372, 6.474], [2.324, 6.485, 10.746], [2.605, 8.134, 6.485], [6.599, 0.377, 8.099], [6.583, 7.89, 6.028], [5.992, 2.07, 17.08], [1.355, 6.948, 18.419], [6.254, 5.238, 23.421], [1.335, -0.01, 21.615], [3.998, 5.866, 15.904], [2.446, 8.737, 21.897], [0.251, 3.5, 17.829], [9.112, 3.488, 21.416], [8.966, 10.3, 17.245], [5.614, 4.041, 19.474], [5.852, 3.98, 17.54], [9.97, 7.244, 19.379], [3.812, 1.74, 23.385], [3.478, 7.23, 19.291], [-0.14, -0.013, 23.002], [3.865, -0.009, 21.421], [9.061, 1.74, 23.376], [2.449, 1.74, 21.906], [7.696, 5.237, 21.893], [9.059, 5.243, 23.372], [6.256, 8.733, 23.421], [2.553, 8.927, 19.84], [1.003, 1.738, 23.429], [5.111, -0.016, 23.006], [3.863, 3.487, 21.422], [0.402, 9.883, 13.6], [0.636, 3.439, 15.22], [6.582, 3.486, 21.614], [6.644, 7.478, 18.663], [5.11, 6.985, 22.999], [7.637, 4.04, 13.613], [5.11, 3.486, 23.007], [7.698, 1.737, 21.898], [-0.105, 9.253, 19.252], [5.115, 8.672, 19.357], [1.333, 3.488, 21.615], [7.532, 4.672, 19.706], [0.734, 1.134, 16.676], [9.11, 6.987, 21.41], [6.582, -0.014, 21.611], [9.287, 1.48, 14.983], [8.834, 6.048, 14.558], [7.665, 1.792, 13.807], [-0.142, 3.488, 23.004], [9.181, 3.365, 19.228], [2.446, 5.24, 21.899], [1.002, 5.24, 23.423], [9.114, -0.008, 21.414], [8.532, 6.882, 18.175], [3.86, 6.985, 21.415], [6.255, 1.734, 23.425], [8.663, 0.094, 19.256], [8.494, 2.748, 17.24], [5.154, 2.013, 19.021], [4.307, 0.104, 19.314], [7.806, 1.861, 19.831], [8.479, 10.207, 12.892], [6.7, 8.367, 13.263], [-0.184, 5.155, 19.621], [-0.143, 6.987, 22.996], [7.831, 8.72, 19.805], [1.329, 6.988, 21.604], [3.812, 8.736, 23.371], [7.696, 8.737, 21.891], [2.945, 8.757, 16.12], [8.502, 8.957, 15.296], [6.58, 6.987, 21.604], [1.004, 8.735, 23.421], [1.275, 0.118, 18.569], [9.062, 8.738, 23.366], [3.811, 5.24, 23.376], [2.849, 5.223, 19.756], [1.446, 4.947, 18.366], [4.157, 9.647, 14.921], [6.58, 0.14, 18.04], [6.683, 0.581, 15.552], [4.649, 0.938, 14.398], [6.103, 0.469, 12.998], [7.379, 9.811, 16.563], [3.221, 10.144, 17.705], [5.596, 4.378, 13.611], [10.214, 10.142, 15.455], [2.563, 2.976, 15.378], [3.771, 4.384, 14.488], [5.894, 5.953, 15.117], [10.098, 2.538, 16.365], [2.764, 4.498, 16.893], [2.898, 7.092, 15.004], [3.927, 7.341, 17.328], [6.586, 8.175, 16.69], [5.958, 2.632, 14.705], [7.348, 7.343, 14.805], [2.544, 1.233, 19.675], [1.033, 9.106, 16.47], [4.138, 1.878, 16.306], [10.241, 1.399, 19.223]]}, "run_times": ["melt and quench of 2 cells with the learned potential PET-MAD, 64 runs (168 atoms): 3,478 to 8,667 s each on 4 vCPUs (AMD EPYC).", "r²SCAN relaxation, 128 runs (168 atoms): 98 to 833 s each on 16 vCPUs (AMD EPYC, Intel Xeon).", "HSE06 single point, 4 runs (168 atoms): 520 to 907 s each on 16 vCPUs (AMD EPYC, Intel Xeon)."]}